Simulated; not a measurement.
{"formula": "ZrIr", "space_group": "Pm-3m", "property": "relaxed structure and ground state", "method": {"name": "SCAN", "program": "VASP 6.6.1", "in_general": "The crystal is relaxed with density functional theory in VASP, a plane-wave PAW code, using SCAN, a meta-GGA functional, with spin. DFT starts from a learned potential's guess (PET-MAD or PET-OMat) where that lies near the starting structure, and from the starting structure too where the guess goes far. A few collinear magnetic orders are tried wherever a moment survives, and the relaxation keeps the starting symmetry unless such an order lowers it. All this is at 0 K, for perfectly ordered crystals, without zero-point energy, spin–orbit coupling, a Hubbard U or long-range dispersion forces. VASP gives the energies, forces and stresses, and our own optimiser moves the atoms and the cell, with the stress corrected for the finite cutoff."}, "structure": {"cell": {"a": 3.28}, "sites": [["Zr", "1a", 0, 0, 0], ["Ir", "1b", 0.5, 0.5, 0.5]], "relaxed_in": "SCAN", "starting_structure": "a calculated one from the Materials Project", "before_relaxation": {"space_group": "Pm-3m", "cell": {"a": 3.317}, "sites": [["Zr", "1a", 0, 0, 0], ["Ir", "1b", 0.5, 0.5, 0.5]]}}, "values": {"volume_Å3_per_atom": 17.64, "density_g_per_cm3": 13.34, "formation_energy_eV_per_atom": -0.96, "band_gap_eV": 0.0, "magnetic_order": "none"}, "notes_on_the_results": {"notes": ["Relaxed ZrIr: space group Pm-3m, 2 atoms in the primitive cell, 17.64 Å³ per atom, 13.34 g/cm³", "Neighbours: Zr has 8 Ir at 2.84 Å and 6 Zr at 3.28 Å. Ir has 8 Zr at 2.84 Å and 6 Ir at 3.28 Å.", "Formation energy: −0.960 eV per atom, from ω-Zr (space group P6/mmm; SCAN puts this form 15 meV per atom lower than hcp Zr) and fcc Ir (space group Fm-3m).", "Magnetism: no moments. No lower state came from starting with parallel or opposed spins. The first, coarse run had moments, which died in the relaxation.", "Band gap (SCAN): none, so it is a metal. The density of states at the Fermi level, averaged over about 0.1 eV, is 0.86 per eV per atom."]}, "run_times": {"this_calculation": ["The learned potential PET-MAD, first guess at the structure, which DFT may not use (2 atoms): 11 s on 4 vCPUs (Intel Xeon).", "VASP, SCAN single point, 7 runs (light settings): from 30 s (2 atoms, 1,024 k-points) to 21 min (4 atoms, 512 k-points, spin-polarised) on 4 vCPUs, summing to 55 min.", "The learned potential PET-OMat, finite-difference Hessian to precondition DFT's relaxation, 3 runs (2 atoms): 7 s each on 4 vCPUs (Intel Xeon), summing to 21 s.", "VASP, SCAN relaxation, 3 runs (2 atoms): from 1.7 min (3,456 k-points, 3 steps) to 16 min (1,372 k-points, spin-polarised, 2 steps) on 4 vCPUs, summing to 33 min.", "VASP, SCAN single point with band energies (2 atoms, 1,372 k-points, bands at 140 k-points): 75 s on 4 vCPUs (AMD EPYC).", "Together these used 5.9 vCPU-hours."]}}